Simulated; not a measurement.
{"series": "Ions by the loss of X from In(AsH3)X, in the gas", "what_changes": "the ligand X", "about": "These values are gathered from the members' own records, and the series may have further members that aren't given here. A pair of members is compared in the methods that have both. The methods disagree on it if two put it in opposite orders, each by more than any stated margin, and it's otherwise too close to tell if one is within that margin. Signs are counted likewise. A percentage is null where the mean size is within the margin. Agreement between methods doesn't show that they're right.", "quantities": [{"quantity": "the threshold at 0 K of dissociative attachment, with the electron on what is lost, in eV"}, {"quantity": "the threshold at 0 K of dissociative ionisation, in eV", "methods_and_checks": ["A threshold is the least energy that an electron has to bring for the parts at rest, with no barrier or resonance calculated, and a negative one means that the step gives out energy. Single points in PySCF, in a triple-zeta basis with diffuse functions (quadruple zeta for CCSD(T)), on ωB97X-D3(BJ) structures, with a shared spin–orbit shift and, unless the value is vertical, zero-point energy. A member may never have been made. Each ion has the lowest form that any start reached. Other isomers weren't searched for, and may lie lower. The check that follows covers only the members that are marked as within it. On 16 measured thresholds of dissociative ionisation (of halomethanes, three hydrides and three carbonyls), ωB97M-V is off by a mean of 0.25 eV (2.1%), which passes the limit of 3% that was set beforehand, as do its trends."], "members": [{"member": "e⁻ + InMe(AsH3) → In(AsH3)⁺ + CH3 + 2 e⁻ (X = Me)", "ωB97M-V": 7.56, "PBE0-D3(BJ)": 7.45, "r²SCAN-D4": 7.42, "B2GP-PLYP-D3(BJ)": 7.4, "CCSD(T)": 7.52}, {"member": "e⁻ + InCl(AsH3) → In(AsH3)⁺ + Cl + 2 e⁻ (X = Cl)", "ωB97M-V": 9.76, "PBE0-D3(BJ)": 9.7, "r²SCAN-D4": 9.85, "B2GP-PLYP-D3(BJ)": 9.66, "CCSD(T)": 9.7}], "agreement": {"margin": 0.05, "all methods": {"on_each_member's_sign": {"disagree": 0}, "on_each_pair's_order": {"agree": 1, "disagree": 0}}, "PBE0-D3(BJ) against ωB97M-V": {"on_each_member's_sign": {"disagree": 0}, "on_each_pair's_order": {"agree": 1, "disagree": 0}, "mean_difference": -0.085, "mean_absolute_difference_as_percent_of_the_mean_size": 1.0, "mean_absolute_difference_in_changes_between_members_as_percent_of_their_mean_size": 2.3}, "r²SCAN-D4 against ωB97M-V": {"on_each_member's_sign": {"disagree": 0}, "on_each_pair's_order": {"agree": 1, "disagree": 0}, "mean_difference": -0.025, "mean_absolute_difference_as_percent_of_the_mean_size": 1.3, "mean_absolute_difference_in_changes_between_members_as_percent_of_their_mean_size": 10.5}, "B2GP-PLYP-D3(BJ) against ωB97M-V": {"on_each_member's_sign": {"disagree": 0}, "on_each_pair's_order": {"agree": 1, "disagree": 0}, "mean_difference": -0.13, "mean_absolute_difference_as_percent_of_the_mean_size": 1.5, "mean_absolute_difference_in_changes_between_members_as_percent_of_their_mean_size": 2.7}, "CCSD(T) against ωB97M-V": {"on_each_member's_sign": {"disagree": 0}, "on_each_pair's_order": {"agree": 1, "disagree": 0}, "mean_difference": -0.05, "mean_absolute_difference_as_percent_of_the_mean_size": 0.6, "mean_absolute_difference_in_changes_between_members_as_percent_of_their_mean_size": 0.9}}}, {"quantity": "the threshold at 0 K of dissociative attachment, with the electron on what remains, in eV"}]}